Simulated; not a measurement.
{"formula": "Zn3Mn2Si4O14", "space_group": "C2/c", "property": "electric field gradients and quadrupole couplings", "method": {"name": "r²SCAN+U (U = 1.7 eV on Mn)", "program": "dft", "known_error": "In our tests on 74 crystals, none a known magnet or with a U, 83 quadrupole couplings lay typically 10% from the measured ones, but small ones can be far off, and in four salts with nearly degenerate d orbitals Fe's Mössbauer splittings were mostly 1.6 to 3 times too large."}, "notes": ["The gradients are for atoms at rest. Vzz is the tensor's principal value of largest size. A coupling is the size of eQVzz/h, for the isotope's tabulated quadrupole moment Q (Stone, IAEA, INDC(NDS)-0833, 2021). A site's number counts its element's sites in the structure's order.", "The gradients are those of the magnetic state, whose order, uneven filling of the orbitals or slight distortion can give a site a gradient or an asymmetry that the structure's symmetry forbids. Where it makes a site's atoms differ, the largest is given. An NQR line leaves out the hyperfine field of that order, which would split it.", "The remaining notes are on the crystal's structure and ground state.", "In our tests on oxides, the gap in r²SCAN with a U missed measured ones by 0.5 eV on average, and was about as often too wide as too narrow.", "r²SCAN+U can choose the wrong magnetic order, or give one to a crystal that really has none."], "caution": "Some of these results are doubtful; see the notes after them.", "structure": {"cell": {"a": 16.433, "b": 7.686, "c": 9.837, "beta": 123}, "sites": [["Zn", "4e", 0, 0.3983, 0.25], ["Zn", "8f", 0.1643, 0.1127, 0.393], ["Mn", "4a", 0, 0, 0], ["Mn", "4e", 0, 0.7907, 0.25], ["Si", "8f", 0.1194, 0.3645, 0.1034], ["Si", "8f", 0.1836, 0.276, 0.703], ["O", "8f", 0.0496, 0.4042, 0.9108], ["O", "8f", 0.0678, 0.2428, 0.1745], ["O", "8f", 0.0745, 0.0401, 0.9109], ["O", "8f", 0.1032, 0.1342, 0.675], ["O", "8f", 0.1507, 0.468, 0.7243], ["O", "8f", 0.2039, 0.297, 0.5609], ["O", "8f", 0.2168, 0.2774, 0.1296]], "relaxed_in": "r²SCAN+U (U = 1.7 eV on Mn)", "starting_structure": "a calculated one from the Alexandria database"}, "values": {"sites": {"Zn1": {"Vzz_1e21_V_per_m2": 6.94, "asymmetry": 0.01, "isotope": "67Zn", "quadrupole_coupling_size_MHz": 20.5, "highest_NQR_line_MHz": 6.15}, "Zn2": {"Vzz_1e21_V_per_m2": -6.82, "asymmetry": 0.92, "isotope": "67Zn", "quadrupole_coupling_size_MHz": 20.1, "highest_NQR_line_MHz": 5.4}, "Mn1": {"Vzz_1e21_V_per_m2": -2.11, "asymmetry": 0.95, "Vzz_axis": "at 13° to its shortest bond (to O)", "isotope": "55Mn", "quadrupole_coupling_size_MHz": 16.8, "highest_NQR_line_MHz": 4.48}, "Mn2": {"Vzz_1e21_V_per_m2": 1.17, "asymmetry": 0.72, "Vzz_axis": "at 45° to its shortest bond (to O)", "isotope": "55Mn", "quadrupole_coupling_size_MHz": 9.34, "highest_NQR_line_MHz": 2.59}, "Si1": {"Vzz_1e21_V_per_m2": 1.71, "asymmetry": 0.77}, "Si2": {"Vzz_1e21_V_per_m2": -1.56, "asymmetry": 0.7}, "O1": {"Vzz_1e21_V_per_m2": -7.79, "asymmetry": 0.54, "isotope": "17O", "quadrupole_coupling_size_MHz": 4.82, "highest_NQR_line_MHz": 1.38}, "O2": {"Vzz_1e21_V_per_m2": 4.33, "asymmetry": 0.96, "isotope": "17O", "quadrupole_coupling_size_MHz": 2.68, "highest_NQR_line_MHz": 0.714}, "O3": {"Vzz_1e21_V_per_m2": -8.86, "asymmetry": 0.31, "isotope": "17O", "quadrupole_coupling_size_MHz": 5.48, "highest_NQR_line_MHz": 1.62}, "O4": {"Vzz_1e21_V_per_m2": 5.69, "asymmetry": 0.35, "isotope": "17O", "quadrupole_coupling_size_MHz": 3.52, "highest_NQR_line_MHz": 1.03}, "O5": {"Vzz_1e21_V_per_m2": 7.49, "asymmetry": 0.43, "isotope": "17O", "quadrupole_coupling_size_MHz": 4.64, "highest_NQR_line_MHz": 1.34}, "O6": {"Vzz_1e21_V_per_m2": -5.87, "asymmetry": 0.36, "isotope": "17O", "quadrupole_coupling_size_MHz": 3.63, "highest_NQR_line_MHz": 1.06}, "O7": {"Vzz_1e21_V_per_m2": 7.65, "asymmetry": 0.34, "isotope": "17O", "quadrupole_coupling_size_MHz": 4.74, "highest_NQR_line_MHz": 1.39}}}, "ground_state": {"method": "r²SCAN+U", "program": "dft", "energy_above_hull_meV_per_atom": 82, "magnetic_order": "ferromagnetic", "kind_of_order_is_decided_in_this_method": false}, "notes_on_the_results": {"notes": ["By Löwdin's projections, Mn1's d orbitals hold 5.01 electrons, and dxy + dx²−y² − (dxz + dyz)/2 − dz² is +0.24, with z along the axis of Vzz; Mn2's d orbitals hold 5.01 electrons, and dxy + dx²−y² − (dxz + dyz)/2 − dz² is +0.13, with z along the axis of Vzz. These counts move charge from anions to cations, so they compare only between sites with like neighbours, and to about 0.03 electron. A positive imbalance makes Vzz more positive, but uneven p orbitals, which aren't counted, often outweigh it.", "Where the asymmetry is near 1, Vzz's sign and axis say little.", "The remaining notes are on the crystal's structure and ground state.", "The magnetic order is undecided, since the lowest states are too close to rank with confidence.", "The electrons with a U may settle in several states, and this is the lowest that a search found in this cell."]}, "run_times": {"this_property": ["r²SCAN+U single point with electric field gradients (46 atoms, 128 k-points, spin-polarised): 3.3 min on 16 vCPUs (Intel Xeon).", "r²SCAN+U single point (46 atoms, 128 k-points, spin-polarised): 3.0 min on 16 vCPUs (Intel Xeon).", "Together these used 1.7 vCPU-hours."]}}